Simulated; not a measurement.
{"formula": "Sr3MnSb2O9", "space_group": "P-3m1", "property": "orbital make-up of the electronic states", "method": {"name": "r²SCAN+U (U = 1.7 eV on Mn), with Löwdin's projections of the states", "program": "our DFT code", "known_error": "In our tests on eleven compounds of Cr to Ni, VASP's U, which acts on other orbitals than our DFT code's, gave the d states 1 to 9 points more of the valence edge, in one made the lowest empty state another band's, and moved the d states' centre up by up to 0.4 eV and the anion's p down by up to 0.6 in the five where those were compared, while another choice of orbitals often changes a share by 10 to 60% of itself."}, "notes": ["Our DFT code projects the states on free atoms' orbitals, made orthogonal by Löwdin's method, and our own script averages over energy, so counts and shares are approximate.", "A shell's centre is the mean energy of the middle 80% of its filled states, over all its element's atoms, and its marks are the means around their 10% and 90% points. Its count includes its share of the bonds, so a formally empty shell has one too.", "What a shell has below the lowest energy that is counted, as in the 2s bands of N, O and F, is left out, so its count can be short.", "Energies are from the Fermi level, and states are counted down to −12 eV, or −17 for Sb 5s. A shell may have gaps between its marks, so its centre is a mean and needn't be a level. Weight in a distant band can pull a mark far out, and the centre too.", "The U lowers the filled states of the shell that it acts on and raises the empty ones, so these figures depend on its size.", "Densities of states are of both spins, and are converged to about 5%, except beside narrow peaks and in dips. Those at the Fermi level are averaged over about 0.1 eV, so beside a steep edge they take in its tail.", "The rest of the states lies in shells that aren't named, such as most elements' outer s, or in no orbital, as between the atoms. Most metals' empty p shells aren't projected on, so their neighbours' counts and shares take in part of that weight.", "The empty d shell of Sr is projected on for the shares, and not for the counts.", "The d shell of Sr is wide enough to take in part of the neighbours' states, so its weight at the Fermi level can be too high.", "These states are calculated without spin–orbit coupling, which would split Sb 5p.", "The remaining notes are on the crystal's structure and ground state.", "A non-collinear magnetic order, of which none was calculated, may be lower.", "r²SCAN+U can choose the wrong magnetic order, or give one to a crystal that really has none."], "caution": "The crystal's structure or ground state is in some doubt; see the notes after the results.", "values": {"filled_shells": {"Mn 3d": {"electrons_per_atom": 5.2, "centre_eV": -2.65, "lower_mark_eV": -5.6, "upper_mark_eV": -0.5}, "Sb 5s": {"electrons_per_atom": 0.6, "centre_eV": -9.98, "lower_mark_eV": -11.5, "upper_mark_eV": -5.9}, "Sb 5p": {"electrons_per_atom": 1.1, "centre_eV": -6.71, "lower_mark_eV": -8.7, "upper_mark_eV": -4.3}, "O 2p": {"electrons_per_atom": 5.2, "centre_eV": -4.16, "lower_mark_eV": -7.2, "upper_mark_eV": -2.4}}, "states_at_the_fermi_level_per_eV_per_atom": 0.016, "mean_states_per_eV_per_atom_in_ranges_from_the_fermi_level": {"−1.5 to 0 eV": 0.089, "−0.3 to 0 eV": 0.066, "0 to 0.3 eV": 0.007, "0 to 1.5 eV": 0.023}, "shares_at_the_fermi_level_percent": {"Mn 3d": 51, "O 2p": 34, "Sb 5s": 4, "Sb 5p": 2, "the rest": 8}, "states_at_the_fermi_level_per_eV_per_atom_of_its_element": {"Sr 4d": 0.0, "Mn 3d": 0.12, "Sb 5s": 0.005, "Sb 5p": 0.003, "O 2p": 0.009}}, "structure": {"cell": {"a": 5.695, "c": 7.021}, "sites": [["Sr", "1a", 0, 0, 0], ["Sr", "2d", "1/3", "2/3", 0.3489], ["Mn", "1b", 0, 0, 0.5], ["Sb", "2d", "1/3", "2/3", 0.8303], ["O", "3e", 0.5, 0, 0], ["O", "6i", 0.1704, 0.8296, 0.6778]], "relaxed_in": "r²SCAN+U (U = 1.7 eV on Mn)", "starting_structure": "a calculated one from the Alexandria database"}, "ground_state": {"method": "r²SCAN+U", "program": "our DFT code", "energy_above_hull_meV_per_atom": 26, "magnetic_order": "antiferromagnetic"}, "notes_on_the_results": {"notes": ["Within 1.5 eV of the Fermi level the density of states, per eV and atom and averaged over about 0.1 eV, is highest (0.23) at −0.40 eV. It stays above half of that from −0.88 to −0.28 eV. Unaveraged, it is under 0.002, as in a gap or a very light band, from about −1.64 to −0.94 eV.", "The remaining notes are on the crystal's structure and ground state.", "The electrons with a U may settle in several states, and this is the lowest that a search found in this cell.", "The crystal comes out as a metal with its U, which suits insulators: a U favours moments, and an order of charges or orbitals that would open a gap can be missed."]}, "run_times": {"this_property": ["Our DFT code, r²SCAN+U single point with density of states, 2 runs (30 atoms, 7×7×7 k-mesh, 13×13×13 k-mesh for the density of states, spin-polarised): 6.0 min each on 16 vCPUs (AMD EPYC).", "Of these, the runs added for the analysis of the shells (methods run: r²SCAN+U) used 96 vCPU-minutes.", "Of these, the runs added for the analysis of the Fermi level (methods run: r²SCAN+U) used 96 vCPU-minutes.", "A calculation may also rest on runs that weren't added for it."]}}